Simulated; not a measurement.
{"formula": "LiCu3ZrSe4", "space_group": "P-43m", "property": "relaxed structure and formation energy", "method": {"name": "r²SCAN", "program": "dft", "known_error": "On compounds other than oxides and halides in our tests, it missed measured formation enthalpies by 0.06 eV per atom and volumes by 1.6% on average. Its competing phases and elements may have used any of our builds. Put on one zero, their energies agreed within 0.13 meV per atom in nine of ten, but about one magnetic run in fifty ended in another state."}, "notes": ["A learned potential took the relaxation's first steps, and DFT finished it. No distortion of lower symmetry was looked for, except any that an order of spins or orbitals brings, so the crystal may be unstable against one.", "The hull is built from a list of measured and predicted phases of these elements, in the same method. Most of those were relaxed by a learned potential and then loosely by DFT, which in a few left the potential's cell as it was.", "In our tests the cohesive energies of 22 transition metals missed by 0.4 eV per atom on average, and a compound carries its elements' errors in proportion.", "The formation energy is relative to bcc Li, fcc Cu, ω-Zr (lower in r²SCAN than its usual form) and trigonal Se.", "Our list of phases has no other structure of this formula, so none was compared.", "r²SCAN puts Cu's and Ag's filled d levels too high, so such a compound's gap is typically 0.6 to 1.1 eV too narrow, and can close."], "values": {"formation_energy_eV_per_atom": -0.834, "energy_above_hull_meV_per_atom": 29, "cohesive_energy_eV_per_atom": 4.06, "band_gap_eV": 1.94, "gap_is_direct": false, "least_direct_gap_eV": 1.98, "density_g_per_cm3": 5.12, "volume_Å3_per_atom": 21.81, "magnetic_order": "none", "dimensions_of_bonding": 3, "is_polar": false, "nearest_neighbours_Å": {"Zr–Se": 2.51, "Cu–Se": 2.52, "Li–Se": 2.52}, "neighbours": {"Li": "4 Se at 2.52 Å [LiSe₄ tetrahedron]", "Cu": "4 Se at 2.52 Å and 2 Zr at 2.91 Å [CuSe₄ tetrahedron]", "Zr": "4 Se at 2.51 Å and 6 Cu at 2.91 Å [ZrSe₄ tetrahedron]", "Se": "1 Zr at 2.51 Å, 3 Cu at 2.52 Å and 1 Li at 2.52 Å"}, "lowest_mixture_of_other_formulas": [{"formula": "Cu2ZrSe3", "space_group": "C2/m", "share_of_atoms": 0.333, "formation_energy_eV_per_atom": -0.888, "structure_is_by_analogy": true}, {"formula": "Li2ZrSe3", "space_group": "C2/m", "share_of_atoms": 0.333, "formation_energy_eV_per_atom": -1.541, "structure_is_by_analogy": true}, {"formula": "Cu3Se2", "space_group": "P-42_1m", "share_of_atoms": 0.278, "formation_energy_eV_per_atom": -0.191, "structure_is_from": "the Materials Project"}, {"formula": "Cu", "share_of_atoms": 0.056}], "energy_above_that_mixture_meV_per_atom": 29}, "structure": {"cell": {"a": 5.812}, "sites": [["Li", "1a", 0, 0, 0], ["Cu", "3c", 0, 0.5, 0.5], ["Zr", "1b", 0.5, 0.5, 0.5], ["Se", "4e", 0.2503, 0.2503, 0.2503]], "relaxed_in": "r²SCAN", "before_relaxation": {"source": "a calculated one from the Open Quantum Materials Database", "space_group": "P-43m", "cell": {"a": 5.817}, "sites": [["Li", "1a", 0, 0, 0], ["Cu", "3c", 0, 0.5, 0.5], ["Zr", "1b", 0.5, 0.5, 0.5], ["Se", "4e", 0.2491, 0.2491, 0.2491]]}}, "notes_on_the_results": {"notes": ["Through its 4 Se, Li shares corners with 12 Cu and 4 Zr. Through its 4 Se, Cu shares edges with 2 Zr, and corners with 4 Li and 8 Cu (Cu–Se–Cu 110°). Through its 4 Se, Zr shares edges with 6 Cu, and corners with 4 Li.", "No moments survive from a start with parallel spins.", "The band gap is indirect, from R to Γ. The least direct gap lies at Γ."]}, "run_times": {"relaxation_and_ground_state": ["The learned potential PET-MAD, first guess at the structure, which DFT may not use (9 atoms): 17 s on 4 vCPUs (AMD EPYC).", "r²SCAN single point, 2 runs (9 atoms): 15 s (54 k-points, spin-polarised) and 19 s (256 k-points) on 4 vCPUs (Intel Xeon).", "r²SCAN relaxation (9 atoms, 54 k-points, 5 steps): 20 s on 4 vCPUs (Intel Xeon).", "r²SCAN single point with band energies, 2 runs (9 atoms, 54 k-points): 12 s (bands at 19 k-points) and 12 s (bands at 8 k-points) on 4 vCPUs (Intel Xeon).", "Together these used 6.3 vCPU-minutes."]}}